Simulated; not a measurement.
{"formula": "C17H11BrN2", "space_group": "P-1", "property": "Bader charges", "method": {"name": "r²SCAN+rVV10, with Bader's analysis of the density", "program": "our DFT code", "known_error": "In our tests on over 100 crystals, our DFT code's and VASP's mean charges of an element differed by 0.01 e in the median, and by about 0.3 e at most, in perchlorates, where our DFT code's match a calculation with all the electrons."}, "notes": ["Sites are numbered by element in the order of the structure's list, and are given only where an element's atoms differ by 0.05 e or more.", "A Bader charge is not an oxidation state: in a salt it's usually smaller, and in an alloy it also counts how the atoms share the space.", "Our own script averages the atoms' charges, and gives any maximum of the density on a bond between two like atoms of a non-metal or metalloid to those atoms."], "caution": "The crystal's structure or ground state is in some doubt; see the notes after the results.", "structure": {"cell": {"a": 8.014, "b": 8.763, "c": 9.49, "alpha": 75.79, "beta": 81.91, "gamma": 76.67}, "sites": [["C", "2i", 0.0599, 0.2659, 0.4458], ["C", "2i", 0.0896, 0.1354, 0.5597], ["C", "2i", 0.1507, 0.2055, 0.9601], ["C", "2i", 0.1754, 0.3239, 0.8322], ["C", "2i", 0.175, 0.2268, 0.0931], ["C", "2i", 0.2203, 0.4623, 0.8405], ["C", "2i", 0.2224, 0.369, 0.1062], ["C", "2i", 0.243, 0.492, 0.9764], ["C", "2i", 0.2471, 0.3945, 0.241], ["C", "2i", 0.2834, 0.6343, 0.9909], ["C", "2i", 0.2937, 0.5344, 0.2539], ["C", "2i", 0.3128, 0.659, 0.1248], ["C", "2i", 0.3202, 0.5594, 0.3907], ["C", "2i", 0.3355, 0.1532, 0.441], ["C", "2i", 0.3609, 0.7998, 0.1406], ["C", "2i", 0.3646, 0.6975, 0.4009], ["C", "2i", 0.387, 0.8182, 0.2742], ["H", "2i", -0.0029, 0.0883, 0.6434], ["H", "2i", 0.0544, 0.6491, 0.589], ["H", "2i", 0.1136, 0.0968, 0.9518], ["H", "2i", 0.1594, 0.3032, 0.7273], ["H", "2i", 0.1569, 0.1356, 0.191], ["H", "2i", 0.2424, 0.552, 0.7427], ["H", "2i", 0.3052, 0.4659, 0.4876], ["H", "2i", 0.3824, 0.7156, 0.5064], ["H", "2i", 0.3798, 0.8921, 0.044], ["H", "2i", 0.4276, 0.9249, 0.2831], ["H", "2i", 0.4708, 0.132, 0.404], ["N", "2i", 0.218, 0.2763, 0.37], ["N", "2i", 0.2617, 0.0661, 0.5558], ["Br", "2i", 0.2901, 0.8041, 0.8221]], "relaxed_in": "r²SCAN+rVV10", "starting_structure": "a measured one from the Crystallography Open Database"}, "values": {"mean_charges_e": {"C": 0.11, "H": 0.07, "N": -1.32, "Br": -0.05}, "charges_of_unlike_sites_e": {"C1": 0.33, "C2": 0.45, "C3": -0.03, "C4": -0.02, "C5": -0.03, "C6": -0.03, "C7": 0.01, "C8": 0.03, "C9": 0.36, "C10": -0.1, "C11": 0.01, "C12": 0.02, "C13": -0.04, "C14": 1.02, "C15": -0.03, "C16": -0.03, "C17": -0.03, "H1": 0.08, "H2": 0.1, "H3": 0.06, "H4": 0.07, "H5": 0.06, "H6": 0.05, "H7": 0.05, "H8": 0.06, "H9": 0.07, "H10": 0.06, "H11": 0.14, "N1": -1.37, "N2": -1.27}, "mean_basin_volumes_Å3": {"C": 10.6, "H": 6.5, "N": 13.3, "Br": 33.2}}, "ground_state": {"method": "r²SCAN+rVV10", "program": "our DFT code", "energy_above_hull_meV_per_atom": 252, "magnetic_order": "none"}, "notes_on_the_results": {"notes": ["The remaining notes are on the crystal's structure and ground state.", "In our tests on crystals of molecules, so narrow a gap in r²SCAN+rVV10 was typically 25 to 40% narrower than HSE06's, which may itself be too narrow."]}, "run_times": {"this_property": ["Our DFT code, r²SCAN+rVV10 single point with Bader charges (62 atoms, 80 k-points): 59 s on 16 vCPUs (Intel Xeon)."]}}